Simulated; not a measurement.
{"title": "Bi dissolved in hexagonal VN", "series": ["Bi in conducting nitrides, on a metal's site", "Bi in conducting nitrides, on a non-metal's site", "Guests in hexagonal VN, on the N site", "Guests in hexagonal VN, on the V site"], "method": "Plane-wave PAW DFT in our DFT code, in a neutral periodic cell of the ideal crystal, of fixed size, at 0 K, with no zero-point energy or spin–orbit coupling. The learned potential PET-OMat-S 1.0 proposed starting structures, and gives none of the values. r²SCAN relaxed them with quicker settings: a 2×2×2 k-mesh, a smearing of 0.2 eV, coarser grids, larger cores for a host's late metals, and plane waves that fade out around 390 eV. r²SCAN's energies are single points at those structures, on a 6×6×6 mesh (interpolated from a coarser one) with that cutoff at 510 eV and a search for lower electronic and magnetic states, and are extrapolated from a smearing of 0.1 eV to none. PBEsol, RPBE and optB86b-vdW gave single points on the coarse mesh, with spin only where r²SCAN has moments and with those structures stretched to each one's own lattice, and take r²SCAN's correction for the mesh.", "definitions": "A solution energy is that of putting one guest atom in the crystal, and is positive where that costs energy. The guest comes from rhombohedral Bi. A removed host atom goes to a reservoir at either of two limits. Each is where the host meets that pure element (body-centred cubic V; N₂ gas) or, if that comes first, where the other element's vacancies cost nothing. Each method has its own limits, which are named as in r²SCAN. These are outer bounds, which ignore antisites, the host's other compounds and any that the guest would form. A relaxation volume is by how much the defect would swell the crystal at a fixed shape (which the bulk modulus also assumes), from the cell's pressure. The strain energy is roughly what that swelling would take off the solution energy, and hasn't been taken off. A route's highest saddle includes the making of any vacancy, and so is its activation energy in equilibrium, along its easiest direction. Routes and sites that aren't listed aren't compared, and may be lower.", "known_errors": "These solution energies haven't been checked against measurements. In compounds, activation energies were on average 51% off the measured ones, and 9 of 10 were too high. That misses our mark for the values. In tests, a final mesh 1.6 times as dense moved 9 solution energies by 0.03 eV on average (0.9% of their size, and 0.06 eV at most). Cells of twice the size moved 15 solution energies by 0.05 eV on average (1.4% of their size, and 0.19 eV at most). VASP in our DFT code's place moved 9 solution energies by 0.01 eV on average (0.3% of their size, and 0.03 eV at most).", "doubts": ["Some of these results are doubtful; see the notes after them."], "host": {"name": "hexagonal VN", "structure": "WC type", "space_group": "P-6m2 (187)", "r²SCAN lattice constants, Å": [2.728, 2.728, 2.633], "r²SCAN bulk modulus, GPa": 359, "supercell": "128 sites, at least 10.53 Å from their images", "formation energy, eV per atom": {"r²SCAN": -1.35, "PBEsol": -1.38, "RPBE": -0.97, "optB86b-vdW": -1.37}, "r²SCAN mean Bader charges, e": {"V": 1.49, "N": -1.49}, "r²SCAN chemical potentials, in eV from the pure elements'": {"V-rich": {"V": 0.0, "N": -2.71}, "N-rich": {"V": -2.71, "N": 0.0}}}, "sites": {"on the V site": {"solution energy, eV": {"against pure V": {"r²SCAN": 9.87, "PBEsol": 9.5, "RPBE": 9.17, "optB86b-vdW": 9.45}, "V-rich": {"r²SCAN": 9.87, "PBEsol": 9.5, "RPBE": 9.17, "optB86b-vdW": 9.45}, "N-rich": {"r²SCAN": 7.16, "PBEsol": 6.74, "RPBE": 7.23, "optB86b-vdW": 6.72}}, "agreement": "r²SCAN, PBEsol, RPBE and optB86b-vdW put its value against pure V from 9.17 to 9.87 eV, a spread of 7% of r²SCAN's value.", "in r²SCAN": {"guest's nearest atoms' distances, Å": {"N": [2.25, 2.25, 2.25, 2.25, 2.25, 2.25], "V": [2.71, 2.71, 2.78, 2.78, 2.78, 2.78, 2.78, 2.78]}, "guest's Bader charge, e": 1.33, "guest's Bader volume, Å³": 13.6, "guest's moment, μB": 0.0, "relaxation volume, Å³": 12.8, "those distances in the perfect crystal, Å": {"N": [2.05, 2.05, 2.05, 2.05, 2.05, 2.05], "V": [2.63, 2.63]}, "guest's distance from the site, Å": 0.0, "largest move of a host atom, Å": 0.2, "strain energy of the fixed cell, eV": 0.17, "atoms around the guest (x y z from it, Å)": "N 1.47 -0.85 -1.47; N -1.47 -0.85 1.47; N 1.47 -0.85 1.47; N -1.47 -0.85 -1.47; N 0.00 1.70 -1.47; N 0.00 1.70 1.47; V 0.00 0.00 -2.71; V 0.00 0.00 2.71; V 1.38 -2.41 0.00; V 2.78 0.00 0.00; V -1.38 -2.41 0.00; V -2.78 0.00 0.00; V 1.39 2.40 0.00; V -1.39 2.40 0.00; N 0.00 -3.16 1.32; N 0.00 -3.16 -1.31; N 2.74 1.58 -1.31; N 2.74 1.58 1.32; N -2.74 1.58 -1.32; N -2.74 1.58 1.32"}}, "on the N site": {"solution energy, eV": {"against pure N": {"r²SCAN": 14.48, "PBEsol": 14.15, "RPBE": 13.06, "optB86b-vdW": 13.96}, "V-rich": {"r²SCAN": 11.77, "PBEsol": 11.4, "RPBE": 11.11, "optB86b-vdW": 11.23}, "N-rich": {"r²SCAN": 14.48, "PBEsol": 14.15, "RPBE": 13.06, "optB86b-vdW": 13.96}}, "agreement": "r²SCAN, PBEsol, RPBE and optB86b-vdW put its value against pure N from 13.06 to 14.48 eV, a spread of 10% of r²SCAN's value.", "in r²SCAN": {"guest's nearest atoms' distances, Å": {"V": [2.33, 2.33, 2.33, 2.33, 2.33, 2.33], "N": [2.71, 2.71, 2.78, 2.78, 2.78, 2.78, 2.78, 2.78]}, "guest's Bader charge, e": -0.26, "guest's Bader volume, Å³": 16.5, "guest's moment, μB": 0.0, "relaxation volume, Å³": 23.3, "those distances in the perfect crystal, Å": {"V": [2.05, 2.05, 2.05, 2.05, 2.05, 2.05], "N": [2.63, 2.63]}, "guest's distance from the site, Å": 0.0, "largest move of a host atom, Å": 0.29, "strain energy of the fixed cell, eV": 0.56, "atoms around the guest (x y z from it, Å)": "V 0.00 -1.82 1.46; V 1.58 0.91 1.46; V 1.58 0.91 -1.46; V 0.00 -1.82 -1.46; V -1.58 0.91 1.46; V -1.58 0.91 -1.46; N 0.00 0.00 2.71; N 0.00 0.00 -2.71; N 1.37 -2.42 0.00; N 2.78 0.02 0.00; N -1.37 -2.42 0.00; N 1.41 2.40 0.00; N -2.78 0.02 0.00; N -1.41 2.40 0.00; V 2.74 -1.58 -1.32; V 2.74 -1.58 1.32; V -2.74 -1.58 1.32; V -2.74 -1.58 -1.32; V 0.00 3.16 -1.32; V 0.00 3.16 1.32"}}}, "compared": {"V-rich": {"lowest of these sites": {"r²SCAN": "V site", "PBEsol": "V site", "RPBE": "V site", "optB86b-vdW": "V site"}, "each route's highest saddle over the guest on its lowest site, eV": {"by V vacancies": {"r²SCAN": 6.52, "PBEsol": 6.86, "RPBE": 5.84, "optB86b-vdW": 6.64}, "by N vacancies": {"r²SCAN": 6.35, "PBEsol": 6.46, "RPBE": 5.91, "optB86b-vdW": 6.2}}, "lowest of these routes": {"r²SCAN": "by N vacancies", "PBEsol": "by N vacancies", "RPBE": "by V vacancies", "optB86b-vdW": "by N vacancies"}}, "N-rich": {"lowest of these sites": {"r²SCAN": "V site", "PBEsol": "V site", "RPBE": "V site", "optB86b-vdW": "V site"}, "each route's highest saddle over the guest on its lowest site, eV": {"by V vacancies": {"r²SCAN": 3.81, "PBEsol": 4.1, "RPBE": 3.9, "optB86b-vdW": 3.9}, "by N vacancies": {"r²SCAN": 14.48, "PBEsol": 14.74, "RPBE": 11.75, "optB86b-vdW": 14.4}}, "lowest of these routes": {"r²SCAN": "by V vacancies", "PBEsol": "by V vacancies", "RPBE": "by V vacancies", "optB86b-vdW": "by V vacancies"}}}, "notes_on_the_results": {"doubts": ["The route by V vacancies has doubts, which its own record lists.", "The route by N vacancies has doubts, which its own record lists."]}, "run_times": ["r²SCAN relaxation of the perfect supercell, in our DFT code (128 atoms): 50 s on 16 vCPUs (AMD EPYC).", "r²SCAN single points at the full cutoff, on the fine mesh with a search for lower electronic states, and on the coarse mesh, in our DFT code (128 atoms): 379 s on 32 vCPUs (AMD EPYC).", "single points in PBEsol, RPBE, optB86b-vdW, in our DFT code (128 atoms): 97 s on 8 vCPUs (AMD EPYC).", "relaxations of a reference crystal or molecule in each functional, in our DFT code, 8 runs (1 to 6 atoms): 8 to 62 s each on 8 vCPUs (AMD EPYC).", "a search for single sites' forms with the learned potential PET-OMat-S 1.0, which only proposes structures, 2 runs (128 atoms): 66 to 70 s each on 4 vCPUs (AMD EPYC).", "r²SCAN relaxations of one site, in our DFT code, 2 runs (128 atoms): 95 to 108 s each on 8 vCPUs (AMD EPYC 9755).", "r²SCAN single points at the full cutoff, on the fine mesh with a search for lower electronic states, and on the coarse mesh, in our DFT code, 2 runs (128 atoms): 33 to 34 s each on one H100.", "single points in PBEsol, RPBE, optB86b-vdW, in our DFT code, 2 runs (128 atoms): 10 to 11 s each on one H100."]}